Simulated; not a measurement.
{"formula": "Y7Rh3", "space_group": "P6_3mc", "property": "dilute substitutional solute", "of": {"solute": "Si"}, "method": {"name": "r²SCAN supercell, relaxed in a fixed cell and corrected for its strain", "program": "dft", "known_error": "In pure non-magnetic metals, plain r²SCAN missed 22 measured heats of solution by 0.13 eV on average and up to 0.5, 32 changes of volume by 0.6 Å³ and up to 3.8, with transition metals' the worst, and 18 bindings with a vacancy by 0.07 eV and up to 0.2, and all three heats at saturation were 0.3 to 0.7 eV too high; no compound was checked; no magnet was checked in this functional."}, "notes": ["One atom of Si took the place of one of Rh or Y in a ferromagnetic supercell of 60 atoms that repeats every 9.8 Å, and the atoms were relaxed in the fixed cell. Each of four unlike sites was calculated.", "An element's sites are numbered in the order in which the structure lists them.", "The remaining notes are on the crystal's structure and ground state.", "A real form can lie above another if it is made at high pressure or temperature. DFT can also misrank two forms, as r²SCAN puts rutile above anatase, and hcp Co above bcc."], "caution": "Some of these results are doubtful; see the notes after them.", "values": {"replaces": "Rh", "heat_of_solution_from_its_element_eV": -1.49, "chemical_potential_of_the_replaced_atom_for_that_heat_from_its_element_eV": -1.79, "heat_of_solution_at_saturation_eV": 0.43, "change_of_volume_Å3_per_solute_atom": 3.7}, "structure": {"cell": {"a": 9.823, "c": 6.229}, "sites": [["Y", "2b", "1/3", "2/3", 0], ["Y", "6c", 0.1246, 0.8754, 0.2037], ["Y", "6c", 0.4582, 0.5418, 0.5208], ["Rh", "6c", 0.1892, 0.8108, 0.7798]], "relaxed_in": "r²SCAN", "starting_structure": "a calculated one from the Materials Project"}, "ground_state": {"method": "r²SCAN", "program": "dft", "energy_above_hull_meV_per_atom": 6, "magnetic_order": "ferromagnetic"}, "notes_on_the_results": {"notes": ["Its heat of solution on Rh is −1.49 eV, counted from Si (space group Fd-3m), so dissolving it gives off heat. That is for the growth of the host that favours the solute most, with a chemical potential, counted from the element at 0 K, of −1.79 eV for Rh, in equilibrium with solid Y₅Rh₂ (structure by analogy) and solid Y₅Rh₃ (structure by analogy). The heat would be −0.56 eV on Y1, −0.30 eV on Y3 and 0.57 eV on Y2, in the growth that favours each. At saturation the heat on Rh is 0.43 eV, with chemical potentials, counted from the elements at 0 K, of −1.91 eV for Si and −1.79 eV for Rh, in equilibrium with solid Y₅Rh₃ (structure by analogy) and solid Y₅Si₃ from the Materials Project. That heat depends on how stable solid Y₅Rh₃ really is, for which only a predicted structure was used. The higher the heat at saturation, the less dissolves.", "With the Si on Rh, relaxing moves the nearest atoms: 6 Y by 0.07 Å outwards on average. The Si ends 0.04 Å off the site, and as nearest neighbours has 8 Y at 2.89 to 3.42 Å. By the cell's stress and the host's bulk modulus, each atom of Si would swell the crystal by 3.7 Å³, or 14% of a mean atom's volume. The Si has next to no moment. It changes the crystal's net moment by +1.27 μB.", "On Y1 the Si would change the volume by −24.3 Å³, ends 0.80 Å off the site, and has 3 Rh at 2.50 Å. On Y3 it would change the volume by −17.6 Å³, ends 0.67 Å off the site, and has 2 Rh at 2.43 Å. On Y2 it would change the volume by −16.9 Å³, ends 0.67 Å off the site, and has 3 Rh at 2.44 to 2.59 Å.", "No site between the atoms was calculated. Each cell was relaxed again after the Si had been pushed 0.3 Å off its place, so that no symmetry could hold it. That lowered the cell's energy by 0.09 eV for the lone Si on Y2, and the results above are for that form. A lower form may still have been missed. Zero-point motion and the entropy of vibrations are left out.", "The remaining notes are on the crystal's structure and ground state.", "The crystal lies 6 meV per atom above another structure of this formula, one built by analogy with a form of Pr₇Ru₃, in space group Pnma.", "DFT often gives a metal weak moments that the real one lacks, so this one's may not be real."]}, "run_times": {"this_property": ["Choice of a supercell: 3 s on 16 vCPUs (AMD EPYC).", "r²SCAN single point, 8 runs (spin-polarised): from 92 s (20 atoms, 324 k-points) to 22 min (60 atoms, 108 k-points) on 16 vCPUs (AMD EPYC), summing to 75 min.", "r²SCAN relaxation in a fixed cell, 13 runs (60 atoms, 18 k-points, spin-polarised): from 3.4 min (4 steps) to 16 min (12 steps) on 16 vCPUs (AMD EPYC), summing to 1.7 h.", "Together these used 47 vCPU-hours.", "Its runs, timed or not, include those on the perfect crystal, but not any shared ones behind its elements' energies and its competing phases."]}}